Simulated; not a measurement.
{"formula": "Ba2Sr3Bi3", "space_group": "P6_3/mcm", "property": "band gap", "method": {"name": "HSE06, without phonons or spin–orbit coupling", "program": "dft", "known_error": "In our tests HSE06 closed several narrow gaps, of up to 0.3 eV, and an optical one of 0.75 eV. A zero can also be false where the real crystal has a lower symmetry."}, "caution": "The crystal's structure or ground state is in some doubt; see the notes after the results.", "structure": {"cell": {"a": 9.885, "c": 7.716}, "sites": [["Ba", "4d", "1/3", "2/3", 0], ["Sr", "6g", 0.2523, 0, 0.25], ["Bi", "6g", 0.6147, 0, 0.25]], "relaxed_in": "r²SCAN+rVV10", "starting_structure": "a calculated one, made by putting other elements into a structure from the Materials Project or the Crystallography Open Database and relaxing it with the learned potential PET-OMat"}, "values": {"band_gap_eV": 0.0}, "ground_state": {"method": "r²SCAN+rVV10", "program": "dft", "energy_above_hull_meV_per_atom": 17, "band_gap_eV": 0.0, "band_gap_with_spin_orbit_eV": 0.0, "magnetic_order": "ferromagnetic", "kind_of_order_is_decided_in_this_method": false}, "notes_on_the_results": {"notes": ["The valence and conduction bands overlap, by at least 0.54 eV.", "Neither spin has a gap at the Fermi level in HSE06.", "The remaining notes are on the crystal's structure and ground state.", "The magnetic order is undecided, since a rougher run with opposed spins, which are slight within the atomic spheres, ended near or below parallel spins and wasn't followed up. DFT often gives a metal weak moments that the real one lacks, so this one's may not be real."]}, "run_times": {"this_property": ["HSE06 single point with band energies (16 atoms, 36 k-points, bands at 2 k-points, spin-polarised): 62 s on 32 vCPUs (AMD EPYC)."]}}